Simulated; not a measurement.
{"material": "TaB on c-BN(001)", "family": "contacts to nitride semiconductors", "design": {"semiconductor": "c-BN", "face": "(001)", "contact": "TaB"}, "name": "TaB on c-BN(001)", "semiconductor": "c-BN", "semiconductor_face": "(001)", "contact": "TaB", "contact_structure": "relaxed from COD 2310099", "contact_space_group": "Cmcm", "spin": "none, so any magnetic order is left out", "terminating_element": null, "segregated_element": null, "method": "Periodic cells of alternating semiconductor and contact, each with two interfaces and its own orientation of the contact, which takes the strain. The learned potential PET-MAD chose each cell's endings and arrangement. Our DFT code then relaxed all but the semiconductor's middle in r²SCAN (PAW, 480 eV). A barrier joins r²SCAN's Fermi level to the bulk's HSE06 band edges through the electrostatic potential in that middle, with spin–orbit coupling in the valence edge. It and the interface energy are means of the cell's two interfaces. The interface energy is against the bulk semiconductor and the strained contact, whose strain energy is the learned potential's, at the chemical potentials given, which are in the middle of any range that is left free, and against the pure element for any added atoms. That with no reservoir has each cell at the potentials that favour it least, of those that the two crystals allow. A relaxation has settled once its forces are under 0.12 eV/Å and the next step promises under 0.03 eV, or once they are under 0.35 eV/Å and two steps have gained under 0.03 eV.", "check_against_measurements": {"summary": "This method failed its comparison with measurements on such contacts. Against published electron barriers of 13 contacts on GaN and AlN, it was 1.16 eV off (root mean square), though studies of n-type and p-type layers differ by more than that among themselves. Within one study, the difference between two contacts was 1.00 eV off, which is worse than the 0.42 eV of predicting none. AlGaN₂, BN, most compounds and interface energies are unchecked. That comparison came before the search was made to favour stoichiometric faces, and a rerun of most of its cases was still worse than predicting none. The calculated gaps of GaN and AlN are 3.15 and 5.61 eV, against a measured 3.43 (Liu et al., MRS Proceedings) and 6.02 (Physical Review B 82, 075208, 2010). So these values are this method's, and aren't known to be a real contact's.", "properties": {}}, "notes": ["every interface is clean and at 0 K; the search lets the outer 3 to 4 Å of each crystal mix, which for a reactive metal can take up most or all of the contact, as that may be only 11 Å thick", "the search is short and can miss the lowest arrangement, and the barriers have no image lowering or band bending", "the k-mesh is shifted to leave out the zone's centre, so states at a band's very edge aren't sampled; a negative barrier means that the Fermi level lies in the band, and its size is rough", "VASP supplied the band edges' small steps from the k-mesh to the true extrema, and the spin–orbit shift", "in choosing the cells, any more or less N than a stoichiometric face has was priced at whichever end of the semiconductor's range of chemical potentials favours it least"], "electron_barrier_eV": 2.75, "hole_barrier_eV": 3.04, "hse06_band_gap_eV": 5.78, "interface_energy_J_per_m2": 4.22, "interface_energy_with_no_reservoir_J_per_m2": 5.1, "values_are": "means over the cells", "cells_without_a_result": 0, "barrier_standard_error_eV": 0.19, "barrier_standard_error_is": "from the 0.27 eV by which such a contact's cells usually scatter", "chemical_potentials_against_the_elements_eV": {"B": -0.88, "N": -1.76, "Ta": -0.88}, "cells": [{"contact_face": "(010)", "contact_strains_percent": [2.5, -1.4], "area_angstrom2": 52.2, "formula": "B121N93Ta30", "electron_barrier_eV": 2.9, "hole_barrier_eV": 2.89, "interface_energy_J_per_m2": 4.6, "rough_electron_barriers_at_the_semiconductors_upper_and_lower_faces_from_the_field_in_its_middle_eV": [2.83, 2.96], "k_mesh": [4, 4, 1], "largest_force_eV_per_angstrom": 0.272, "relaxation_settled": true, "thickest_mixed_layer_angstrom": 0.0, "contact_atoms": 60, "contact_atoms_over_3.6_angstrom_from_the_semiconductors": 34, "structure_from_the_learned_potential": {"lattice_angstrom": [[5.11, 5.11, 0.0], [-5.11, 5.11, 0.0], [-2.757, 0.024, 34.579]], "species": ["Ta", "Ta", "Ta", "Ta", "Ta", "B", "B", "B", "B", "B", "B", "B", "B", "B", "B", "Ta", "Ta", "Ta", "Ta", "Ta", "B", "N", "B", "N", "N", "N", "N", "N", "N", "B", "B", "B", "B", "B", "B", "B", "B", "N", "N", "N", "N", "N", "N", "N", "N", "B", "B", "B", "B", "B", "B", "B", "B", "N", "N", "N", "N", "N", "N", "N", "N", "B", "B", "B", "B", "B", "B", "B", "B", "N", "N", "N", "N", "N", "N", "N", "N", "B", "B", "B", "B", "B", "B", "B", "B", "N", "N", "N", "N", "N", "N", "N", "N", "B", "B", "B", "B", "B", "B", "B", "B", "N", "N", "N", "N", "N", "N", "N", "N", "B", "B", "B", "B", "B", "B", "B", "B", "N", "N", "N", "N", "N", "N", "N", "N", "B", "B", "B", "B", "B", "B", "B", "B", "N", "N", "N", "N", "N", "N", "N", "N", "B", "B", "B", "B", "B", "B", "B", "B", "N", "N", "N", "N", "N", "N", "N", "N", "B", "B", "B", "B", "B", "B", "B", "B", "N", "N", "N", "N", "N", "N", "N", "N", "B", "B", "B", "B", "B", "B", "B", "B", "N", "N", "N", "N", "N", "N", "N", "N", "B", "B", "B", "B", "B", "B", "B", "B", "N", "N", "N", "N", "N", "N", "B", "Ta", "Ta", "Ta", "Ta", "Ta", "B", "B", "B", "B", "B", "B", "B", "B", "B", "B", "Ta", "Ta", "Ta", "Ta", "Ta", "Ta", "Ta", "Ta", "Ta", "Ta", "B", "B", "B", "B", "B", "B", "B", "B", "B", "B", "Ta", "Ta", "Ta", "Ta", "Ta"], "cartesian_positions_angstrom": [[-2.501, 4.309, -14.283], [0.592, 3.288, -14.259], [4.659, 5.331, -14.261], [1.581, 6.344, -14.246], [-1.474, 7.369, -14.242], [-1.474, 2.271, -13.575], [-0.444, 5.322, -13.536], [0.58, 8.389, -13.538], [2.598, 4.315, -13.504], [-3.512, 6.342, -13.46], [-0.963, 3.789, -12.625], [3.16, 5.874, -12.567], [-4.031, 4.812, -12.56], [0.007, 6.873, -12.533], [2.118, 2.714, -12.475], [-0.94, 8.968, -11.74], [2.143, 7.882, -11.709], [0.005, 1.864, -11.671], [-1.962, 5.689, -11.632], [1.076, 4.784, -11.586], [2.356, 2.621, -10.737], [1.334, 6.463, -10.283], [-0.079, 7.085, -10.256], [-2.528, 3.844, -10.0], [2.568, 3.883, -9.974], [0.069, 3.868, -9.958], [-2.703, 6.51, -9.868], [-0.029, 8.635, -9.868], [-0.063, 1.178, -9.827], [-1.25, 3.866, -9.174], [-3.805, 3.821, -9.104], [-1.362, 6.447, -9.08], [1.251, 3.849, -9.035], [-1.279, 8.929, -9.011], [1.213, 1.245, -8.993], [1.307, 6.396, -8.864], [-1.015, 1.261, -8.816], [-1.269, 5.135, -8.176], [-1.295, 2.55, -8.137], [-3.836, 5.078, -8.118], [1.284, 5.119, -8.107], [3.819, 5.101, -8.1], [1.305, 7.661, -8.087], [1.259, 2.571, -8.098], [-1.32, 7.68, -8.085], [-2.543, 5.108, -7.237], [-0.026, 5.117, -7.223], [0.02, 2.575, -7.197], [-0.02, 7.665, -7.202], [-2.541, 2.56, -7.187], [-5.077, 5.095, -7.182], [2.533, 2.549, -7.196], [2.558, 5.106, -7.175], [0.009, 1.282, -6.305], [-2.545, 3.834, -6.321], [-0.011, 6.387, -6.317], [-2.556, 6.381, -6.312], [-0.016, 3.84, -6.318], [0.004, 8.935, -6.308], [2.564, 6.385, -6.301], [2.547, 3.835, -6.297], [-1.286, 6.393, -5.408], [-1.282, 3.842, -5.408], [-3.821, 6.378, -5.405], [1.267, 3.835, -5.408], [-3.82, 3.825, -5.405], [1.274, 6.389, -5.408], [-1.271, 1.279, -5.4], [3.832, 3.836, -5.397], [-1.28, 5.118, -4.509], [-3.831, 5.101, -4.506], [1.281, 7.659, -4.504], [1.272, 2.554, -4.516], [-1.276, 2.559, -4.513], [1.264, 5.11, -4.513], [-1.288, 7.668, -4.504], [3.832, 5.114, -4.505], [5.11, 5.109, -3.607], [-0.001, 2.555, -3.609], [-2.547, 2.555, -3.605], [-2.554, 5.11, -3.606], [2.545, 2.555, -3.606], [2.549, 5.112, -3.61], [-0.006, 5.112, -3.603], [-0.004, 7.665, -3.607], [0.0, 1.278, -2.71], [0.0, 3.832, -2.71], [-2.555, 3.832, -2.71], [-2.555, 6.387, -2.71], [2.555, 3.832, -2.71], [2.555, 6.387, -2.71], [0.0, 6.387, -2.71], [0.0, 8.942, -2.71], [-3.832, 3.832, -1.807], [1.278, 1.278, -1.807], [3.832, 6.387, -1.807], [-1.278, 3.832, -1.807], [-1.278, 6.387, -1.807], [3.832, 3.832, -1.807], [1.278, 3.832, -1.807], [1.278, 6.387, -1.807], [-3.832, 5.11, -0.903], [1.278, 2.555, -0.903], [-1.278, 2.555, -0.903], [-1.278, 5.11, -0.903], [-1.278, 7.665, -0.903], [3.832, 5.11, -0.903], [1.278, 5.11, -0.903], [1.278, 7.665, -0.903], [-2.555, 2.555, 0.0], [-2.555, 5.11, 0.0], [5.11, 5.11, 0.0], [0.0, 2.555, 0.0], [0.0, 5.11, 0.0], [0.0, 7.665, 0.0], [2.555, 2.555, 0.0], [2.555, 5.11, 0.0], [-2.555, 3.832, 0.903], [-2.555, 6.387, 0.903], [0.0, 1.278, 0.903], [0.0, 3.832, 0.903], [0.0, 6.387, 0.903], [0.0, 8.942, 0.903], [2.555, 3.832, 0.903], [2.555, 6.387, 0.903], [3.832, 6.387, 1.807], [-1.278, 3.832, 1.807], [-3.832, 3.832, 1.807], [1.278, 1.278, 1.807], [1.278, 3.832, 1.807], [1.278, 6.387, 1.807], [-1.278, 6.387, 1.807], [3.832, 3.832, 1.807], [-1.278, 2.555, 2.71], [-1.278, 5.11, 2.71], [-3.832, 5.11, 2.71], [1.278, 2.555, 2.71], [1.278, 5.11, 2.71], [1.278, 7.665, 2.71], [-1.278, 7.665, 2.71], [3.832, 5.11, 2.71], [5.112, 5.116, 3.608], [-0.001, 2.558, 3.613], [2.556, 7.668, 3.612], [-2.554, 5.12, 3.614], [2.556, 2.564, 3.609], [2.556, 5.111, 3.611], [-0.001, 5.111, 3.608], [0.002, 7.664, 3.614], [-2.552, 3.837, 4.519], [-2.558, 6.402, 4.518], [-0.002, 3.838, 4.517], [-0.002, 1.278, 4.512], [0.007, 8.95, 4.518], [0.004, 6.382, 4.519], [2.562, 3.836, 4.522], [2.564, 6.386, 4.513], [1.277, 3.834, 5.412], [-1.277, 6.395, 5.408], [-1.265, 8.954, 5.42], [-3.825, 3.846, 5.417], [1.288, 6.379, 5.409], [1.271, 1.295, 5.413], [-1.278, 3.835, 5.415], [-1.272, 1.276, 5.416], [-1.268, 7.674, 6.307], [1.276, 7.661, 6.31], [1.289, 5.101, 6.324], [-3.831, 5.131, 6.325], [1.272, 2.568, 6.318], [-1.282, 5.118, 6.32], [-1.277, 2.545, 6.321], [3.844, 5.121, 6.347], [-0.008, 5.082, 7.186], [0.002, 7.66, 7.192], [2.564, 2.577, 7.197], [2.555, 7.656, 7.199], [2.575, 5.094, 7.233], [-2.559, 5.149, 7.213], [-0.01, 2.551, 7.232], [0.02, 0.03, 7.24], [-2.554, 3.823, 8.1], [-0.038, 3.833, 8.101], [-0.003, 6.38, 8.104], [0.008, 8.938, 8.119], [-2.553, 6.46, 8.117], [2.571, 3.81, 8.12], [2.543, 6.415, 8.168], [0.022, 1.285, 8.189], [1.257, 6.065, 8.836], [-3.823, 3.847, 8.857], [1.249, 3.734, 9.003], [-1.276, 6.432, 9.036], [1.313, 1.577, 9.07], [-1.277, 3.834, 9.078], [3.818, 3.831, 9.118], [-1.24, 1.277, 9.173], [1.199, 5.035, 9.809], [-1.58, 5.179, 9.926], [-1.158, 7.66, 9.929], [-1.155, 2.587, 9.963], [3.815, 5.09, 9.989], [-3.747, 3.999, 10.256], [-3.107, 5.401, 10.413], [0.78, 2.279, 11.409], [-0.227, 9.398, 11.573], [2.002, 5.312, 11.582], [-1.144, 6.474, 11.597], [-2.179, 3.293, 11.607], [-3.217, 5.421, 12.393], [0.906, 7.325, 12.468], [2.871, 3.326, 12.47], [-0.135, 4.301, 12.471], [-1.146, 1.267, 12.508], [-2.716, 6.897, 13.38], [-3.729, 3.816, 13.411], [0.381, 5.846, 13.429], [-0.635, 2.785, 13.438], [3.436, 4.848, 13.491], [-1.684, 4.84, 14.143], [0.38, 0.752, 14.157], [1.382, 3.81, 14.166], [-0.654, 7.909, 14.17], [2.418, 6.884, 14.186], [-3.718, 3.818, 15.982], [-2.696, 6.881, 15.984], [-0.653, 2.796, 15.992], [3.435, 4.838, 15.995], [0.365, 5.859, 15.99], [0.368, 0.75, 16.712], [1.389, 3.816, 16.716], [-1.675, 4.838, 16.712], [2.413, 6.882, 16.717], [-0.654, 7.903, 16.713], [-0.14, 9.437, 17.767], [0.881, 2.284, 17.774], [-2.187, 3.306, 17.773], [1.9, 5.348, 17.773], [-1.166, 6.372, 17.774], [-1.162, 1.266, 18.499], [-0.142, 4.328, 18.502], [-3.208, 5.353, 18.491], [0.88, 7.395, 18.49], [2.921, 3.305, 18.497]]}, "structure_relaxed_in_r2scan": {"lattice_angstrom": [[5.11, 5.11, 0.0], [-5.11, 5.11, 0.0], [-2.766, -0.004, 34.643]], "species": ["Ta", "Ta", "Ta", "Ta", "Ta", "B", "B", "B", "B", "B", "B", "B", "B", "B", "B", "Ta", "Ta", "Ta", "Ta", "Ta", "B", "N", "B", "N", "N", "N", "N", "N", "N", "B", "B", "B", "B", "B", "B", "B", "B", "N", "N", "N", "N", "N", "N", "N", "N", "B", "B", "B", "B", "B", "B", "B", "B", "N", "N", "N", "N", "N", "N", "N", "N", "B", "B", "B", "B", "B", "B", "B", "B", "N", "N", "N", "N", "N", "N", "N", "N", "B", "B", "B", "B", "B", "B", "B", "B", "N", "N", "N", "N", "N", "N", "N", "N", "B", "B", "B", "B", "B", "B", "B", "B", "N", "N", "N", "N", "N", "N", "N", "N", "B", "B", "B", "B", "B", "B", "B", "B", "N", "N", "N", "N", "N", "N", "N", "N", "B", "B", "B", "B", "B", "B", "B", "B", "N", "N", "N", "N", "N", "N", "N", "N", "B", "B", "B", "B", "B", "B", "B", "B", "N", "N", "N", "N", "N", "N", "N", "N", "B", "B", "B", "B", "B", "B", "B", "B", "N", "N", "N", "N", "N", "N", "N", "N", "B", "B", "B", "B", "B", "B", "B", "B", "N", "N", "N", "N", "N", "N", "N", "N", "B", "B", "B", "B", "B", "B", "B", "B", "N", "N", "N", "N", "N", "N", "B", "Ta", "Ta", "Ta", "Ta", "Ta", "B", "B", "B", "B", "B", "B", "B", "B", "B", "B", "Ta", "Ta", "Ta", "Ta", "Ta", "Ta", "Ta", "Ta", "Ta", "Ta", "B", "B", "B", "B", "B", "B", "B", "B", "B", "B", "Ta", "Ta", "Ta", "Ta", "Ta"], "cartesian_positions_angstrom": [[-2.476, 4.295, -14.313], [0.606, 3.275, -14.298], [4.683, 5.309, -14.291], [1.607, 6.326, -14.283], [-1.443, 7.359, -14.27], [-1.448, 2.253, -13.605], [-0.433, 5.305, -13.587], [0.62, 8.379, -13.584], [2.627, 4.318, -13.565], [-3.493, 6.319, -13.488], [-0.934, 3.781, -12.64], [3.166, 5.838, -12.594], [-4.0, 4.781, -12.588], [0.041, 6.835, -12.586], [2.123, 2.683, -12.475], [-0.935, 8.896, -11.797], [2.177, 7.833, -11.718], [0.02, 1.837, -11.718], [-1.955, 5.664, -11.636], [1.085, 4.782, -11.62], [2.412, 2.608, -10.712], [1.355, 6.465, -10.302], [-0.07, 7.096, -10.251], [-2.52, 3.843, -10.025], [2.564, 3.877, -9.97], [0.067, 3.896, -9.984], [-2.658, 6.491, -9.863], [-0.007, 8.622, -9.887], [-0.055, 1.186, -9.852], [-1.241, 3.86, -9.202], [-3.787, 3.817, -9.118], [-1.34, 6.448, -9.062], [1.251, 3.855, -9.06], [-1.268, 8.92, -9.036], [1.228, 1.246, -9.026], [1.296, 6.393, -8.887], [-1.022, 1.258, -8.855], [-1.276, 5.128, -8.178], [-1.283, 2.546, -8.158], [-3.842, 5.08, -8.132], [1.283, 5.124, -8.115], [3.822, 5.093, -8.124], [1.315, 7.658, -8.102], [1.258, 2.572, -8.112], [-1.309, 7.681, -8.087], [-2.551, 5.102, -7.256], [-0.031, 5.118, -7.239], [0.014, 2.58, -7.22], [-0.012, 7.666, -7.213], [-2.529, 2.556, -7.21], [-5.085, 5.089, -7.202], [2.535, 2.557, -7.218], [2.56, 5.104, -7.198], [0.003, 1.282, -6.321], [-2.548, 3.833, -6.323], [-0.007, 6.387, -6.321], [-2.562, 6.384, -6.324], [-0.008, 3.845, -6.319], [-0.002, 8.934, -6.313], [2.563, 6.381, -6.313], [2.548, 3.835, -6.305], [-1.287, 6.384, -5.422], [-1.28, 3.832, -5.419], [-3.83, 6.382, -5.422], [1.275, 3.842, -5.411], [-3.829, 3.833, -5.418], [1.275, 6.389, -5.418], [-1.273, 1.274, -5.413], [3.829, 3.834, -5.407], [-1.28, 5.108, -4.516], [-3.829, 5.109, -4.513], [1.282, 7.665, -4.516], [1.282, 2.555, -4.519], [-1.269, 2.552, -4.512], [1.272, 5.117, -4.51], [-1.277, 7.664, -4.516], [3.835, 5.111, -4.506], [5.114, 5.109, -3.611], [0.008, 2.555, -3.613], [-2.55, 2.555, -3.614], [-2.554, 5.11, -3.612], [2.557, 2.555, -3.614], [2.553, 5.111, -3.612], [-0.005, 5.111, -3.612], [0.002, 7.665, -3.614], [0.0, 1.278, -2.71], [0.0, 3.832, -2.71], [-2.555, 3.832, -2.71], [-2.555, 6.387, -2.71], [2.555, 3.832, -2.71], [2.555, 6.387, -2.71], [0.0, 6.387, -2.71], [0.0, 8.942, -2.71], [-3.832, 3.832, -1.807], [1.278, 1.278, -1.807], [3.832, 6.387, -1.807], [-1.278, 3.832, -1.807], [-1.278, 6.387, -1.807], [3.832, 3.832, -1.807], [1.278, 3.832, -1.807], [1.278, 6.387, -1.807], [-3.832, 5.11, -0.903], [1.278, 2.555, -0.903], [-1.278, 2.555, -0.903], [-1.278, 5.11, -0.903], [-1.278, 7.665, -0.903], [3.832, 5.11, -0.903], [1.278, 5.11, -0.903], [1.278, 7.665, -0.903], [-2.555, 2.555, 0.0], [-2.555, 5.11, 0.0], [5.11, 5.11, 0.0], [0.0, 2.555, 0.0], [0.0, 5.11, 0.0], [0.0, 7.665, 0.0], [2.555, 2.555, 0.0], [2.555, 5.11, 0.0], [-2.555, 3.832, 0.903], [-2.555, 6.387, 0.903], [0.0, 1.278, 0.903], [0.0, 3.832, 0.903], [0.0, 6.387, 0.903], [0.0, 8.942, 0.903], [2.555, 3.832, 0.903], [2.555, 6.387, 0.903], [3.832, 6.387, 1.807], [-1.278, 3.832, 1.807], [-3.832, 3.832, 1.807], [1.278, 1.278, 1.807], [1.278, 3.832, 1.807], [1.278, 6.387, 1.807], [-1.278, 6.387, 1.807], [3.832, 3.832, 1.807], [-1.278, 2.555, 2.71], [-1.278, 5.11, 2.71], [-3.832, 5.11, 2.71], [1.278, 2.555, 2.71], [1.278, 5.11, 2.71], [1.278, 7.665, 2.71], [-1.278, 7.665, 2.71], [3.832, 5.11, 2.71], [5.111, 5.112, 3.612], [-0.001, 2.556, 3.614], [2.555, 7.661, 3.614], [-2.556, 5.111, 3.612], [2.556, 2.555, 3.612], [2.556, 5.11, 3.613], [-0.001, 5.11, 3.611], [0.001, 7.666, 3.612], [-2.56, 3.832, 4.514], [-2.56, 6.389, 4.514], [-0.004, 3.835, 4.515], [0.0, 1.277, 4.514], [0.004, 8.947, 4.515], [0.0, 6.386, 4.512], [2.554, 3.833, 4.515], [2.553, 6.382, 4.518], [1.274, 3.831, 5.416], [-1.28, 6.394, 5.408], [-1.272, 8.95, 5.414], [-3.832, 3.836, 5.419], [1.276, 6.385, 5.415], [1.273, 1.29, 5.421], [-1.285, 3.826, 5.413], [-1.276, 1.278, 5.416], [-1.277, 7.675, 6.305], [1.275, 7.661, 6.316], [1.278, 5.103, 6.319], [-3.828, 5.123, 6.325], [1.274, 2.564, 6.321], [-1.286, 5.114, 6.311], [-1.286, 2.543, 6.319], [3.84, 5.119, 6.333], [-0.016, 5.081, 7.198], [-0.006, 7.667, 7.198], [2.56, 2.579, 7.218], [2.554, 7.644, 7.211], [2.571, 5.088, 7.231], [-2.558, 5.141, 7.22], [-0.019, 2.548, 7.236], [0.016, 0.023, 7.242], [-2.555, 3.815, 8.093], [-0.028, 3.827, 8.112], [0.0, 6.385, 8.096], [0.01, 8.94, 8.123], [-2.558, 6.452, 8.123], [2.556, 3.822, 8.13], [2.551, 6.4, 8.165], [0.029, 1.281, 8.18], [1.261, 6.081, 8.837], [-3.822, 3.826, 8.858], [1.247, 3.763, 9.017], [-1.275, 6.425, 9.029], [1.317, 1.542, 9.076], [-1.281, 3.82, 9.076], [3.816, 3.817, 9.125], [-1.234, 1.262, 9.173], [1.174, 5.082, 9.818], [-1.584, 5.169, 9.9], [-1.151, 7.637, 9.942], [-1.169, 2.566, 9.958], [3.821, 5.077, 9.989], [-3.736, 3.935, 10.246], [-3.096, 5.322, 10.382], [0.779, 2.232, 11.432], [-0.22, 9.368, 11.588], [2.039, 5.274, 11.581], [-1.108, 6.418, 11.582], [-2.181, 3.214, 11.625], [-3.196, 5.377, 12.391], [0.918, 7.312, 12.48], [2.898, 3.28, 12.481], [-0.128, 4.269, 12.473], [-1.142, 1.212, 12.524], [-2.693, 6.862, 13.371], [-3.72, 3.766, 13.44], [0.405, 5.802, 13.4], [-0.623, 2.738, 13.443], [3.446, 4.8, 13.496], [-1.66, 4.798, 14.167], [0.399, 0.712, 14.184], [1.395, 3.768, 14.182], [-0.641, 7.857, 14.2], [2.428, 6.846, 14.211], [-3.704, 3.778, 16.0], [-2.681, 6.838, 16.01], [-0.631, 2.751, 16.011], [3.446, 4.793, 16.019], [0.38, 5.812, 16.013], [0.382, 0.713, 16.731], [1.405, 3.774, 16.738], [-1.66, 4.788, 16.734], [2.429, 6.838, 16.744], [-0.634, 7.86, 16.732], [-0.126, 9.394, 17.785], [0.896, 2.242, 17.796], [-2.173, 3.267, 17.792], [1.916, 5.306, 17.793], [-1.149, 6.33, 17.791], [-1.144, 1.224, 18.515], [-0.13, 4.289, 18.514], [-3.193, 5.308, 18.503], [0.897, 7.351, 18.509], [2.942, 3.262, 18.509]]}}, {"contact_face": "(021)", "contact_strains_percent": [3.9, -4.8], "area_angstrom2": 52.2, "formula": "B102N77Ta36", "electron_barrier_eV": 2.6, "hole_barrier_eV": 3.19, "interface_energy_J_per_m2": 3.84, "rough_electron_barriers_at_the_semiconductors_upper_and_lower_faces_from_the_field_in_its_middle_eV": [2.71, 2.48], "k_mesh": [4, 4, 1], "largest_force_eV_per_angstrom": 0.258, "relaxation_settled": true, "thickest_mixed_layer_angstrom": 0.0, "contact_atoms": 66, "contact_atoms_over_3.6_angstrom_from_the_semiconductors": 42, "structure_from_the_learned_potential": {"lattice_angstrom": [[5.11, 5.11, 0.0], [-5.11, 5.11, 0.0], [1.723, 0.14, 32.217]], "species": ["Ta", "Ta", "Ta", "Ta", "Ta", "Ta", "B", "B", "B", "B", "B", "B", "Ta", "Ta", "Ta", "Ta", "Ta", "Ta", "N", "N", "N", "N", "N", "N", "B", "B", "B", "B", "B", "B", "B", "B", "N", "N", "N", "N", "N", "N", "N", "N", "B", "B", "B", "B", "B", "B", "B", "B", "N", "N", "N", "N", "N", "N", "N", "N", "B", "B", "B", "B", "B", "B", "B", "B", "N", "N", "N", "N", "N", "N", "N", "N", "B", "B", "B", "B", "B", "B", "B", "B", "N", "N", "N", "N", "N", "N", "N", "N", "B", "B", "B", "B", "B", "B", "B", "B", "N", "N", "N", "N", "N", "N", "N", "N", "B", "B", "B", "B", "B", "B", "B", "B", "N", "N", "N", "N", "N", "N", "N", "N", "B", "B", "B", "B", "B", "B", "B", "B", "N", "N", "N", "N", "N", "N", "N", "N", "B", "B", "B", "B", "B", "B", "B", "B", "N", "N", "N", "N", "N", "N", "N", "N", "B", "B", "B", "B", "B", "B", "B", "B", "N", "N", "N", "N", "N", "N", "N", "Ta", "Ta", "Ta", "Ta", "Ta", "Ta", "B", "B", "B", "B", "B", "B", "Ta", "Ta", "Ta", "Ta", "Ta", "Ta", "B", "B", "B", "B", "B", "B", "Ta", "Ta", "Ta", "Ta", "Ta", "Ta", "B", "B", "B", "B", "B", "B", "Ta", "Ta", "Ta", "Ta", "Ta", "Ta", "B", "B", "B", "B", "B", "B"], "cartesian_positions_angstrom": [[1.688, 2.207, -12.385], [-1.71, 2.207, -12.381], [-0.012, 7.333, -12.318], [-0.012, 4.509, -12.146], [-3.416, 4.492, -12.131], [3.395, 4.493, -12.13], [1.679, 5.948, -11.278], [-1.7, 5.948, -11.276], [-0.011, 0.804, -11.268], [-0.01, 2.536, -10.76], [1.727, 7.672, -10.698], [-1.746, 7.672, -10.697], [1.624, 3.949, -9.801], [-1.648, 3.949, -9.792], [-3.418, 6.304, -9.691], [3.397, 6.303, -9.683], [-0.01, 9.056, -9.637], [-0.007, 6.354, -9.549], [-1.276, 5.253, -8.14], [1.279, 5.249, -8.146], [-3.842, 4.968, -8.138], [3.84, 4.962, -8.134], [1.33, 2.575, -8.113], [-1.334, 2.576, -8.108], [2.555, 5.103, -7.294], [-2.556, 5.105, -7.298], [0.002, 2.558, -7.287], [0.001, 5.156, -7.26], [-0.001, 10.168, -7.26], [-0.015, 7.661, -7.204], [2.274, 2.558, -7.037], [-2.274, 2.557, -7.029], [2.555, 3.823, -6.314], [0.003, 1.259, -6.333], [-2.563, 6.393, -6.319], [0.007, 3.847, -6.336], [2.559, 6.392, -6.32], [-0.002, 8.891, -6.321], [-0.0, 6.434, -6.318], [-2.546, 3.827, -6.318], [-1.246, 1.269, -5.397], [1.246, 1.264, -5.388], [1.248, 3.838, -5.39], [-1.289, 6.398, -5.396], [3.826, 3.818, -5.393], [1.292, 8.932, -5.397], [1.291, 6.4, -5.394], [-1.24, 3.847, -5.394], [-3.842, 5.102, -4.518], [1.27, 5.111, -4.522], [-1.277, 5.116, -4.515], [1.264, 2.552, -4.514], [3.835, 5.105, -4.522], [-1.265, 2.556, -4.515], [-1.291, 7.662, -4.513], [1.282, 7.666, -4.509], [5.108, 5.108, -3.602], [0.002, 2.555, -3.597], [-2.546, 2.555, -3.603], [-2.561, 5.108, -3.609], [2.545, 2.556, -3.603], [2.554, 5.112, -3.61], [-0.0, 5.113, -3.6], [-0.006, 7.666, -3.599], [0.0, 1.278, -2.71], [0.0, 3.832, -2.71], [-2.555, 3.832, -2.71], [-2.555, 6.387, -2.71], [2.555, 3.832, -2.71], [2.555, 6.387, -2.71], [0.0, 6.387, -2.71], [0.0, 8.942, -2.71], [-3.832, 3.832, -1.807], [1.278, 1.278, -1.807], [3.832, 6.387, -1.807], [-1.278, 3.832, -1.807], [-1.278, 6.387, -1.807], [3.832, 3.832, -1.807], [1.278, 3.832, -1.807], [1.278, 6.387, -1.807], [-3.832, 5.11, -0.903], [1.278, 2.555, -0.903], [-1.278, 2.555, -0.903], [-1.278, 5.11, -0.903], [-1.278, 7.665, -0.903], [3.832, 5.11, -0.903], [1.278, 5.11, -0.903], [1.278, 7.665, -0.903], [-2.555, 2.555, 0.0], [-2.555, 5.11, 0.0], [5.11, 5.11, 0.0], [0.0, 2.555, 0.0], [0.0, 5.11, 0.0], [0.0, 7.665, 0.0], [2.555, 2.555, 0.0], [2.555, 5.11, 0.0], [-2.555, 3.832, 0.903], [-2.555, 6.387, 0.903], [0.0, 1.278, 0.903], [0.0, 3.832, 0.903], [0.0, 6.387, 0.903], [0.0, 8.942, 0.903], [2.555, 3.832, 0.903], [2.555, 6.387, 0.903], [3.832, 6.387, 1.807], [-1.278, 3.832, 1.807], [-3.832, 3.832, 1.807], [1.278, 1.278, 1.807], [1.278, 3.832, 1.807], [1.278, 6.387, 1.807], [-1.278, 6.387, 1.807], [3.832, 3.832, 1.807], [-1.278, 2.555, 2.71], [-1.278, 5.11, 2.71], [-3.832, 5.11, 2.71], [1.278, 2.555, 2.71], [1.278, 5.11, 2.71], [1.278, 7.665, 2.71], [-1.278, 7.665, 2.71], [3.832, 5.11, 2.71], [5.109, 5.12, 3.595], [-0.0, 2.556, 3.597], [2.554, 7.668, 3.601], [-2.553, 5.112, 3.603], [2.557, 2.558, 3.604], [2.555, 5.111, 3.605], [0.0, 5.104, 3.596], [0.002, 7.669, 3.592], [0.002, 8.951, 4.498], [0.0, 6.381, 4.499], [0.004, 1.296, 4.508], [0.003, 3.822, 4.512], [-2.561, 3.832, 4.519], [2.553, 6.391, 4.517], [-2.549, 6.389, 4.516], [2.563, 3.832, 4.518], [1.27, 6.373, 5.388], [-1.259, 8.952, 5.392], [-1.285, 3.811, 5.397], [-1.267, 6.373, 5.392], [1.288, 1.311, 5.395], [1.262, 8.953, 5.395], [-1.281, 1.307, 5.396], [1.292, 3.807, 5.396], [-1.243, 7.664, 6.308], [1.248, 7.662, 6.3], [-3.846, 5.132, 6.311], [3.854, 5.128, 6.314], [-1.266, 5.096, 6.324], [1.275, 5.094, 6.319], [-1.285, 2.56, 6.351], [1.297, 2.559, 6.351], [0.006, 4.83, 7.076], [0.004, 0.286, 7.084], [0.006, 7.563, 7.135], [0.006, 2.573, 7.254], [-2.495, 7.687, 7.276], [-2.538, 5.119, 7.268], [2.546, 5.117, 7.269], [2.498, 7.687, 7.267], [-2.433, 6.4, 8.097], [2.434, 6.402, 8.096], [-2.796, 3.876, 8.109], [2.803, 3.877, 8.112], [0.015, 3.851, 8.128], [0.011, 1.148, 8.243], [0.007, 7.287, 8.52], [-3.433, 5.433, 9.635], [3.448, 5.435, 9.63], [0.014, 5.428, 9.661], [-1.714, 7.752, 9.73], [1.73, 7.756, 9.732], [0.007, 2.673, 9.868], [0.007, 9.185, 10.753], [-1.647, 4.094, 10.806], [1.661, 4.094, 10.806], [-1.686, 5.807, 11.29], [1.705, 5.807, 11.292], [0.006, 0.679, 11.351], [1.715, 2.124, 12.177], [-1.7, 2.125, 12.178], [0.008, 7.244, 12.184], [-3.384, 4.412, 12.381], [3.401, 4.412, 12.38], [0.008, 4.43, 12.429], [0.007, 0.758, 13.252], [-1.695, 5.879, 13.26], [1.71, 5.879, 13.26], [0.008, 2.465, 13.898], [-1.696, 7.578, 13.9], [1.712, 7.578, 13.9], [0.008, 9.022, 14.754], [-1.698, 3.912, 14.76], [1.713, 3.912, 14.757], [0.009, 6.2, 14.95], [3.415, 6.196, 14.944], [-3.398, 6.196, 14.944], [0.007, 2.534, 15.803], [-1.695, 7.646, 15.803], [1.712, 7.645, 15.806], [0.008, 4.241, 16.452], [3.415, 4.242, 16.452], [-3.399, 4.239, 16.453], [0.008, 0.575, 17.309], [-1.696, 5.685, 17.31], [1.712, 5.69, 17.31], [0.012, 7.973, 17.5], [-1.696, 2.862, 17.502], [1.712, 2.862, 17.491], [0.01, 4.31, 18.355], [3.414, 4.311, 18.356], [-3.398, 4.304, 18.36], [0.011, 6.014, 19.002], [3.413, 6.014, 19.002], [-3.398, 6.0, 18.997]]}, "structure_relaxed_in_r2scan": {"lattice_angstrom": [[5.11, 5.11, 0.0], [-5.11, 5.11, 0.0], [1.715, 0.045, 32.205]], "species": ["Ta", "Ta", "Ta", "Ta", "Ta", "Ta", "B", "B", "B", "B", "B", "B", "Ta", "Ta", "Ta", "Ta", "Ta", "Ta", "N", "N", "N", "N", "N", "N", "B", "B", "B", "B", "B", "B", "B", "B", "N", "N", "N", "N", "N", "N", "N", "N", "B", "B", "B", "B", "B", "B", "B", "B", "N", "N", "N", "N", "N", "N", "N", "N", "B", "B", "B", "B", "B", "B", "B", "B", "N", "N", "N", "N", "N", "N", "N", "N", "B", "B", "B", "B", "B", "B", "B", "B", "N", "N", "N", "N", "N", "N", "N", "N", "B", "B", "B", "B", "B", "B", "B", "B", "N", "N", "N", "N", "N", "N", "N", "N", "B", "B", "B", "B", "B", "B", "B", "B", "N", "N", "N", "N", "N", "N", "N", "N", "B", "B", "B", "B", "B", "B", "B", "B", "N", "N", "N", "N", "N", "N", "N", "N", "B", "B", "B", "B", "B", "B", "B", "B", "N", "N", "N", "N", "N", "N", "N", "N", "B", "B", "B", "B", "B", "B", "B", "B", "N", "N", "N", "N", "N", "N", "N", "Ta", "Ta", "Ta", "Ta", "Ta", "Ta", "B", "B", "B", "B", "B", "B", "Ta", "Ta", "Ta", "Ta", "Ta", "Ta", "B", "B", "B", "B", "B", "B", "Ta", "Ta", "Ta", "Ta", "Ta", "Ta", "B", "B", "B", "B", "B", "B", "Ta", "Ta", "Ta", "Ta", "Ta", "Ta", "B", "B", "B", "B", "B", "B"], "cartesian_positions_angstrom": [[1.696, 2.227, -12.379], [-1.713, 2.228, -12.376], [-0.008, 7.35, -12.315], [-0.007, 4.518, -12.139], [-3.408, 4.504, -12.126], [3.397, 4.503, -12.124], [1.682, 5.965, -11.25], [-1.696, 5.966, -11.25], [-0.008, 0.82, -11.272], [-0.007, 2.55, -10.744], [1.729, 7.676, -10.69], [-1.743, 7.678, -10.69], [1.628, 3.945, -9.79], [-1.643, 3.944, -9.784], [-3.438, 6.307, -9.693], [3.423, 6.306, -9.689], [-0.006, 9.048, -9.631], [-0.006, 6.342, -9.545], [-1.275, 5.244, -8.125], [1.279, 5.247, -8.129], [-3.844, 4.966, -8.123], [3.848, 4.967, -8.12], [1.333, 2.569, -8.11], [-1.337, 2.568, -8.107], [2.559, 5.104, -7.3], [-2.557, 5.108, -7.3], [-0.0, 2.556, -7.3], [0.002, 5.149, -7.256], [0.002, 10.176, -7.257], [0.002, 7.663, -7.231], [2.298, 2.558, -7.063], [-2.301, 2.56, -7.062], [2.544, 3.825, -6.314], [0.001, 1.266, -6.33], [-2.567, 6.395, -6.312], [0.005, 3.842, -6.338], [2.564, 6.396, -6.317], [0.0, 8.897, -6.322], [0.005, 6.429, -6.32], [-2.546, 3.828, -6.314], [-1.251, 1.269, -5.413], [1.249, 1.268, -5.408], [1.247, 3.841, -5.411], [-1.283, 6.404, -5.419], [3.824, 3.819, -5.42], [1.284, 8.923, -5.419], [1.288, 6.402, -5.414], [-1.244, 3.84, -5.416], [-3.834, 5.096, -4.518], [1.27, 5.117, -4.517], [-1.275, 5.118, -4.522], [1.272, 2.556, -4.504], [3.836, 5.101, -4.517], [-1.266, 2.556, -4.503], [-1.289, 7.668, -4.511], [1.282, 7.665, -4.504], [5.111, 5.107, -3.612], [0.004, 2.556, -3.606], [-2.549, 2.554, -3.607], [-2.554, 5.11, -3.615], [2.55, 2.555, -3.606], [2.553, 5.11, -3.615], [-0.003, 5.112, -3.61], [-0.006, 7.665, -3.61], [0.0, 1.278, -2.71], [0.0, 3.832, -2.71], [-2.555, 3.832, -2.71], [-2.555, 6.387, -2.71], [2.555, 3.832, -2.71], [2.555, 6.387, -2.71], [0.0, 6.387, -2.71], [0.0, 8.942, -2.71], [-3.832, 3.832, -1.807], [1.278, 1.278, -1.807], [3.832, 6.387, -1.807], [-1.278, 3.832, -1.807], [-1.278, 6.387, -1.807], [3.832, 3.832, -1.807], [1.278, 3.832, -1.807], [1.278, 6.387, -1.807], [-3.832, 5.11, -0.903], [1.278, 2.555, -0.903], [-1.278, 2.555, -0.903], [-1.278, 5.11, -0.903], [-1.278, 7.665, -0.903], [3.832, 5.11, -0.903], [1.278, 5.11, -0.903], [1.278, 7.665, -0.903], [-2.555, 2.555, 0.0], [-2.555, 5.11, 0.0], [5.11, 5.11, 0.0], [0.0, 2.555, 0.0], [0.0, 5.11, 0.0], [0.0, 7.665, 0.0], [2.555, 2.555, 0.0], [2.555, 5.11, 0.0], [-2.555, 3.832, 0.903], [-2.555, 6.387, 0.903], [0.0, 1.278, 0.903], [0.0, 3.832, 0.903], [0.0, 6.387, 0.903], [0.0, 8.942, 0.903], [2.555, 3.832, 0.903], [2.555, 6.387, 0.903], [3.832, 6.387, 1.807], [-1.278, 3.832, 1.807], [-3.832, 3.832, 1.807], [1.278, 1.278, 1.807], [1.278, 3.832, 1.807], [1.278, 6.387, 1.807], [-1.278, 6.387, 1.807], [3.832, 3.832, 1.807], [-1.278, 2.555, 2.71], [-1.278, 5.11, 2.71], [-3.832, 5.11, 2.71], [1.278, 2.555, 2.71], [1.278, 5.11, 2.71], [1.278, 7.665, 2.71], [-1.278, 7.665, 2.71], [3.832, 5.11, 2.71], [5.11, 5.116, 3.607], [0.0, 2.557, 3.609], [2.551, 7.666, 3.613], [-2.557, 5.107, 3.614], [2.558, 2.549, 3.614], [2.558, 5.107, 3.615], [-0.0, 5.1, 3.611], [0.001, 7.662, 3.606], [0.001, 8.947, 4.498], [0.001, 6.378, 4.507], [-0.002, 1.29, 4.506], [-0.0, 3.823, 4.513], [-2.566, 3.831, 4.522], [2.549, 6.387, 4.515], [-2.549, 6.383, 4.519], [2.564, 3.827, 4.518], [1.273, 6.369, 5.415], [-1.254, 8.948, 5.414], [-1.288, 3.809, 5.42], [-1.271, 6.371, 5.417], [1.285, 1.304, 5.416], [1.253, 8.948, 5.419], [-1.288, 1.299, 5.418], [1.288, 3.809, 5.419], [-1.246, 7.659, 6.309], [1.245, 7.655, 6.305], [-3.848, 5.13, 6.315], [3.848, 5.124, 6.319], [-1.275, 5.091, 6.317], [1.271, 5.09, 6.316], [-1.286, 2.556, 6.343], [1.285, 2.559, 6.342], [-0.002, 4.86, 7.108], [0.001, 0.276, 7.093], [0.002, 7.539, 7.15], [0.0, 2.571, 7.255], [-2.501, 7.68, 7.286], [-2.541, 5.121, 7.297], [2.538, 5.119, 7.296], [2.496, 7.683, 7.284], [-2.454, 6.408, 8.105], [2.447, 6.406, 8.103], [-2.765, 3.861, 8.121], [2.761, 3.859, 8.12], [0.003, 3.842, 8.118], [0.003, 1.13, 8.243], [0.003, 7.303, 8.53], [-3.408, 5.411, 9.664], [3.414, 5.414, 9.661], [0.006, 5.375, 9.682], [-1.685, 7.743, 9.742], [1.694, 7.74, 9.748], [-0.0, 2.658, 9.847], [0.003, 9.169, 10.758], [-1.654, 4.063, 10.812], [1.66, 4.065, 10.812], [-1.69, 5.778, 11.282], [1.7, 5.777, 11.287], [0.001, 0.649, 11.315], [1.71, 2.099, 12.182], [-1.703, 2.099, 12.186], [0.004, 7.217, 12.18], [-3.386, 4.379, 12.398], [3.392, 4.376, 12.397], [0.003, 4.394, 12.433], [0.004, 0.731, 13.267], [-1.7, 5.857, 13.276], [1.707, 5.857, 13.278], [0.004, 2.419, 13.89], [-1.7, 7.533, 13.891], [1.708, 7.534, 13.891], [0.005, 8.98, 14.741], [-1.704, 3.869, 14.747], [1.709, 3.87, 14.744], [0.002, 6.15, 14.968], [3.417, 6.145, 14.964], [-3.406, 6.145, 14.964], [0.004, 2.487, 15.82], [-1.701, 7.599, 15.824], [1.708, 7.601, 15.821], [0.005, 4.176, 16.443], [3.409, 4.174, 16.444], [-3.402, 4.173, 16.445], [0.0, 0.521, 17.296], [-1.696, 5.631, 17.296], [1.708, 5.635, 17.299], [0.007, 7.904, 17.518], [-1.702, 2.792, 17.52], [1.708, 2.791, 17.51], [0.005, 4.246, 18.369], [3.411, 4.246, 18.37], [-3.402, 4.238, 18.371], [0.006, 5.928, 18.991], [3.408, 5.929, 18.989], [-3.403, 5.917, 18.98]]}}], "notes_on_the_results": {"notes": ["the search could add or remove atoms at the chemical potentials given, as if from a reservoir, and the interface energy includes what that gained; had the two crystals been their only source, with pure elements left over, the same cells would give 5.10 J/m², or less if those elements reacted in turn"]}, "run_times": ["structure search with the learned potential PET-MAD, 2 runs (215 to 244 atoms): 1,184 to 1,685 s each on 16 vCPUs (AMD EPYC, Intel Xeon).", "r²SCAN relaxation in our DFT code, 2 runs (215 to 244 atoms): 231 to 462 s each on 16 vCPUs (AMD EPYC).", "r²SCAN single point in our DFT code (244 atoms): 570 s on 16 vCPUs (AMD EPYC).", "r²SCAN single point in our DFT code (215 atoms): 111 s on 16 vCPUs (AMD EPYC)."]}